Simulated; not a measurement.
{"formula": "Cs2Nd2US6", "space_group": "C2/m", "property": "Bader charges", "method": {"name": "r²SCAN+rVV10, with Bader's analysis of the density", "program": "Our DFT code (and our DFT code for the ground state's spin–orbit coupling)", "known_error": "In our tests on ten compounds of lanthanides with 4f in the core, our DFT code's charge on the lanthanide was 0.03 to 0.08 e higher than VASP's, and no other element's differed by more."}, "notes": ["A Bader charge is not an oxidation state: in a salt it's usually smaller, and in an alloy it also counts how the atoms share the space.", "Our own script averages the atoms' charges, and gives any maximum of the density on a bond between two like atoms of a non-metal or metalloid to those atoms.", "The values leave out spin–orbit coupling.", "The remaining notes are on the crystal's structure and ground state.", "Nd is calculated as trivalent, with its 4f electrons held in the core, so their moment and levels are left out. Its PAW file is pslibrary's, regenerated with an added f projector that was set by agreement with VASP.", "A partly filled 5f shell has several states in r²SCAN, and a calculation can end in one that is up to 0.1 eV per atom above the lowest, with another gap and another ranking of the magnetic orders.", "The ground state's moments on uranium are the spins alone, without the orbital moments that spin–orbit coupling brings. The real moments on uranium, and their order, may be quite different, or they may vanish.", "r²SCAN puts the filled 5f levels of uranium too high and the empty ones too low, so the real gap may be much wider than r²SCAN's.", "r²SCAN+rVV10 can choose the wrong magnetic order, or give one to a crystal that really has none."], "caution": "The crystal's structure or ground state is in some doubt; see the notes after the results.", "values": {"mean_charges_e": {"Cs": 0.82, "Nd": 1.96, "U": 2.14, "S": -1.28}, "mean_basin_volumes_Å3": {"Cs": 38.1, "Nd": 19.3, "U": 19.8, "S": 34.4}}, "structure": {"cell": {"a": 7.163, "b": 12.392, "c": 8.513, "beta": 106.72}, "sites": [["Cs", "4g", 0, 0.1697, 0], ["Nd", "4h", 0, 0.3335, 0.5], ["U", "2c", 0, 0, 0.5], ["S", "4i", 0.2565, 0, 0.3191], ["S", "8j", 0.2216, 0.1614, 0.6816]], "relaxed_in": "r²SCAN+rVV10", "starting_structure": "a calculated one from the Alexandria database"}, "ground_state": {"method": "r²SCAN+rVV10", "program": "Our DFT code, and our DFT code for spin–orbit coupling", "energy_above_hull_meV_per_atom": 18, "magnetic_order_without_4f_moments": "antiferromagnetic"}, "notes_on_the_results": {"notes": ["The basins leave out 6% of the cell, where the density is under 0.001 electrons per bohr³.", "The remaining notes are on the crystal's structure and ground state.", "In its magnetic order, a distortion strains the crystal by up to 0.2%, which is averaged out in the structure that is given.", "The earlier builds can't add it with PAW files that hold 4f electrons in the core. The runs started from the ground state's moments, but not from its filling of the f orbitals, and may have ended in another. The two runs' gaps are 0.83 eV with the coupling and 0.92 eV without it, and the gap that is given adds that change to the ground state's own. The run with the coupling was started afresh, and also from the state without it. The starts ended within 0.1 meV per atom of each other, and the first is given. The spins' common axis was held where it started, and another may be lower in energy."]}, "run_times": {"this_property": ["Our DFT code, r²SCAN+rVV10 single point with Bader charges (22 atoms, 64 k-points, spin-polarised): 7.3 min on 16 vCPUs (Intel Xeon)."]}}